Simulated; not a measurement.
{"formula": "CsAgHg2Cl6", "space_group": "C2/c", "property": "Bader charges", "method": {"name": "r²SCAN+rVV10, with Bader's analysis of the density", "program": "our DFT code", "known_error": "In our tests on over 100 crystals, our DFT code's and VASP's mean charges of an element differed by 0.01 e in the median, and by about 0.3 e at most, in perchlorates, where our DFT code's match a calculation with all the electrons."}, "notes": ["Sites are numbered by element in the order of the structure's list, and are given only where an element's atoms differ by 0.05 e or more.", "A Bader charge is not an oxidation state: in a salt it's usually smaller, and in an alloy it also counts how the atoms share the space.", "Our own script averages the atoms' charges, and gives any maximum of the density on a bond between two like atoms of a non-metal or metalloid to those atoms.", "The values leave out spin–orbit coupling.", "The remaining notes are on the crystal's structure and ground state.", "r²SCAN+rVV10 puts Cu's and Ag's filled d levels too high, so such a compound's gap is typically 1 to 2 eV too narrow, and can close."], "values": {"mean_charges_e": {"Cs": 0.88, "Ag": 0.57, "Hg": 0.9, "Cl": -0.54}, "charges_of_unlike_sites_e": {"Cl1": -0.5, "Cl2": -0.52, "Cl3": -0.6}, "mean_basin_volumes_Å3": {"Cs": 36.4, "Ag": 23.7, "Hg": 22.7, "Cl": 30.8}}, "structure": {"cell": {"a": 14.921, "b": 11.989, "c": 7.474, "beta": 116.45}, "sites": [["Cs", "4e", 0, 0.2022, 0.25], ["Ag", "4e", 0, 0.6967, 0.25], ["Hg", "8f", 0.2463, 0.0774, 0.9379], ["Cl", "8f", 0.114, 0.4253, 0.1305], ["Cl", "8f", 0.1166, 0.036, 0.0271], ["Cl", "8f", 0.1565, 0.2732, 0.726]], "relaxed_in": "r²SCAN+rVV10", "starting_structure": "a calculated one from the Alexandria database"}, "ground_state": {"method": "r²SCAN+rVV10", "program": "our DFT code", "energy_above_hull_meV_per_atom": 38, "magnetic_order": "none"}, "notes_on_the_results": {"notes": ["The basins leave out 3% of the cell, where the density is under 0.001 electrons per bohr³."]}, "run_times": {"this_property": ["Our DFT code, r²SCAN+rVV10 single point with Bader charges (20 atoms, 75 k-points): 23 s on 16 vCPUs (Intel Xeon)."]}}